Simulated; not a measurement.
{"material": "Ce(001) on TaC(001) (rock salt structure)", "family": "metal films on conducting carbides and nitrides", "design": {"metal": "Ce(001)", "substrate": "TaC(001)"}, "method": "The DFT code. r²SCAN+rVV10 with PAW at 450 eV, with spin where the film is Fe, Co, Ni or Cr. A film of four planes (six for Ga, Sb and Bi) is strained to share a cell with the ceramic's slab, usually of up to 140 atoms. PET-MAD picks the best of 16 placings, and DFT relaxes the ceramic's upper half and the film's two nearest planes, with the rest of the film rigid. Each material's crystal and surface energy were calculated once beforehand, and aren't among a design's timed runs.", "check_against_measurements": {"summary": "The work of adhesion was compared with published wetting, mostly read at second hand (Samsonov 1980, Xiao 1996, Nicholas 1998, Frage 2002, and others). Nearly all is of liquid drops, whose works were divided by 0.78, the median ratio of the liquids' measured tensions to the calculated surface energies. Only six pairs on these crystals were scored, too few for a verdict. Changes between Ag, Cu, Co and Ni on TiN were 0.89 J/m² off, against 1.68 for predicting none. The one change of substrate was 2.7 J/m² off, against a single doubtful angle for Co on ZrN, so the least change is supported only for a change of metal. On TiN and TiC, Ag, Cu, Co and Sn came out 0.5 to 1.2 J/m² too high. Pairs that reacted in the laboratory or were disputed were left out, though some are allowed here, such as Co on TiC. The angle was not scored, and the height is unchecked. Those six are all on the rock salt structure. Two that were found later, Cu on Mo₂C and Ag on Ti₂SnC, were missed by 0.1 and 0.2 J/m². The second was calculated to wet fully, so its value is just twice silver's surface energy. The other structures are unchecked, as are films of Sb, Bi and compounds.", "properties": {"work of adhesion": {"bar": "missed, with an error in a change of 1.30 J/m² where at most 0.45 was allowed, on 4 independent changes where 8 were needed", "least_change_taken_as_resolved": "1.5 J/m²"}}}, "no_result": "A structure did not settle.", "run_times": ["search of a film's placings with PET-MAD (116 atoms): 63 s on 16 vCPUs (AMD EPYC).", "r²SCAN+rVV10 relaxation of a slab, 8 runs (36 to 116 atoms): 4,836 to 7,213 s each on 16 vCPUs (AMD EPYC, Intel Xeon).", "r²SCAN+rVV10 relaxation of a slab (80 atoms): 226 s on 16 vCPUs (Intel Xeon)."]}